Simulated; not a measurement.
{"formula": "YFe", "space_group": "R-3m", "property": "phonon-limited electrical resistivity", "method": {"name": "An attempt at harmonic phonons and their coupling to each spin's electrons by linear response in PBEsol, without spin–orbit coupling, and then at the Boltzmann equation with the spins held as they came out, whose result our own script scales to the converged plasma energies", "program": "dft"}, "notes": ["Magnons and disorder of the spins are left out. They add to the resistivity and mix the two spins' currents, the more so the nearer the ordering temperature is, which isn't calculated here.", "The second relaxation and the linear response have no dispersion forces.", "These numbers are for spins that are held in order, which can itself make directions differ. If the real crystal orders only below 300 K, or not at all, then at 300 K its current isn't polarised, and any disordered moments may scatter more than the phonons do.", "It's in PBEsol since we don't run r²SCAN's linear response on magnets.", "The remaining notes are on the crystal's structure and ground state.", "r²SCAN puts the magnetic metals Cr, Fe and Co too low in energy beside many of their compounds, so one that has been made can seem unstable, most of all where that element is among its competing phases.", "r²SCAN+rVV10 can give a metal moments that are too large, or that the real one lacks, and can choose the wrong order."], "caution": "Some of these results are doubtful; see the notes after them.", "values": {"resistivity_300K_microohm_cm": null}, "structure": {"cell": {"a": 4.003, "c": 19.921}, "sites": [["Y", "6c", 0, 0, 0.0911], ["Fe", "6c", 0, 0, 0.3249]], "relaxed_in": "r²SCAN+rVV10", "starting_structure": "a calculated one, made by putting other elements into a structure from the Materials Project or the Crystallography Open Database and relaxing it with the learned potential PET-OMat"}, "ground_state": {"method": "r²SCAN+rVV10", "program": "dft", "energy_above_hull_meV_per_atom": 170, "magnetic_order": "ferromagnetic"}, "notes_on_the_results": {"notes": ["No value is given. PBEsol loses or turns 61% of its moments, so the response would be of another state than the ground state's. Either state may be the real one.", "The run's numbers follow all the same. They may be far off.", "The DFT code relaxed the crystal again in PBEsol, starting from the ground state's magnetic order, where its volume is 6.4% smaller and its cell's proportions change by 10%. The moments within its atoms' spheres are 63% below the ground state's, and its net moment is 0.75 μB per formula unit, against the ground state's 1.54. Linear response gave its harmonic phonons and their coupling to each spin's electrons, on a mesh that stands for a supercell 13 Å wide.", "With the spins held as they came out, the Boltzmann equation gives a perfect crystal 111 μΩ cm from phonons at 300 K, as the inverse of its mean conductivity. It is 113 in the plane of a and b, and 107 along c. The mean free path, weighted by the current, is 2.31 nm. That is so short that a real crystal's resistivity would begin to saturate.", "Carriers, in PBEsol: those of the majority spin have a plasma energy of 1.74 eV and 0.87 states per eV per atom, with λ = 1.53 and λ_tr = 1.38. Those of the minority have a plasma energy of 2.32 eV and 0.64 states per eV per atom, with λ = 0.86 and λ_tr = 0.90. λ_tr counts each collision by how much it turns the current.", "By Ziman's formula, each spin's conductivity goes as its plasma energy squared over λ_tr. If only phonons scatter, and no collision flips a spin, the current's spin polarisation is then −45% in the mean over directions, and runs from −59% to −17% with the direction.", "By Drude's formula, the resistivity is scaled from the plasma energies on the Fermi surface's mesh to the converged ones. On half as many points along each axis of that mesh, it differs by up to 1%. For a spin that carries much of the current, the density of states on the mesh for the Fermi surface is 4% below the converged one, so λ is probably about as much too low. There were 2 runs, in which the phonons' mesh, the k-points and the Fermi surface's mesh stood for supercells of the following widths. At 11, 33 and 89 Å, some phonons came out imaginary between the calculated wavevectors. The run at 13, 39 and 104 Å gave this result. Since another run had very soft or imaginary phonons, the crystal may be nearly unstable, and the result is rougher than usual. At q = (0, 0, 1.5) and q = (0.5, 0, 0.5) in the reciprocal axes of the cell that is given, where a distortion would double the primitive cell, the phonons are merely interpolated, so an instability there could be missed.", "The remaining notes are on the crystal's structure and ground state.", "Another structure of this formula, one built by analogy in space group Pnma, lies 35 meV per atom below the crystal."], "on_the_method": {"known_error": "It leaves out magnons and disorder of the spins, and in our tests it gave 0.24 to 0.79 times the measured resistivities of seven magnets that are ordered at 300 K, and Fe's current a polarisation of 21%, against 77% measured in a film (arXiv:2412.20531). Those runs had passed the checks that this one failed."}}, "run_times": {"this_property": ["PBEsol single point (4 atoms, 108 k-points, spin-polarised): 7 s on 4 vCPUs (Intel Xeon).", "PBEsol relaxation (4 atoms, 500 k-points, spin-polarised, 8 steps): 37 s on 4 vCPUs (Intel Xeon).", "PBEsol relaxation (4 atoms, 2,916 k-points, spin-polarised, 5 steps): 21 s on 16 vCPUs (Intel Xeon).", "PBEsol DFPT electron–phonon coupling with its ground state and Boltzmann resistivity, stopped early after an imaginary phonon (4 atoms, 432 k-points, 16-point q-mesh, spin-polarised): 5.5 min on 60 vCPUs (Intel Xeon).", "PBEsol DFPT electron–phonon coupling with its ground state and Boltzmann resistivity (4 atoms, 675 k-points, 25-point q-mesh, 12,800-point fine k- and q-mesh, spin-polarised): 12 min on 60 vCPUs (Intel Xeon).", "Together these used 18 vCPU-hours."]}}